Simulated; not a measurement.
{"formula": "LaBiO4", "space_group": "P2_1/c", "property": "Bader charges", "method": {"name": "r²SCAN, with Bader's analysis of the density", "program": "our DFT code", "known_error": "In our tests on over 100 crystals, our DFT code's and VASP's mean charges of an element differed by 0.01 e in the median, and by about 0.3 e at most, in perchlorates, where our DFT code's match a calculation with all the electrons."}, "notes": ["Sites are numbered by element in the order of the structure's list, and are given only where an element's atoms differ by 0.05 e or more.", "A Bader charge is not an oxidation state: in a salt it's usually smaller, and in an alloy it also counts how the atoms share the space.", "Our own script averages the atoms' charges, and gives any maximum of the density on a bond between two like atoms of a non-metal or metalloid to those atoms.", "The values leave out spin–orbit coupling.", "The remaining notes are on the crystal's structure and ground state.", "The gap in r²SCAN is typically 20 to 30% too narrow, by our tests."], "values": {"mean_charges_e": {"La": 2.22, "Bi": 2.61, "O": -1.21}, "charges_of_unlike_sites_e": {"O1": -1.26, "O2": -1.25, "O3": -1.18, "O4": -1.14}, "mean_basin_volumes_Å3": {"La": 18.4, "Bi": 13.0, "O": 14.5}}, "structure": {"cell": {"a": 7.945, "b": 5.706, "c": 8.001, "beta": 99.07}, "sites": [["La", "4e", 0.1429, 0.2323, 0.3959], ["Bi", "4e", 0.3375, 0.7304, 0.191], ["O", "4e", 0.1169, 0.5146, 0.1681], ["O", "4e", 0.1631, 0.5036, 0.626], ["O", "4e", 0.3283, 0.6259, 0.9365], ["O", "4e", 0.4305, 0.0958, 0.8063]], "relaxed_in": "r²SCAN", "starting_structure": "a calculated one from the Alexandria database"}, "ground_state": {"method": "r²SCAN", "program": "our DFT code", "energy_above_hull_meV_per_atom": 0, "magnetic_order": "none"}, "run_times": {"this_property": ["Our DFT code, r²SCAN single point with Bader charges (24 atoms, 120 k-points): 18 s on 16 vCPUs (AMD EPYC)."]}}